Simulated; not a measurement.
{"formula": "BaAg2Zn2", "space_group": "P-1", "property": "Bader charges", "method": {"name": "r²SCAN, with Bader's analysis of the density", "program": "our DFT code", "known_error": "In our tests on over 100 crystals, our DFT code's and VASP's mean charges of an element differed by 0.01 e in the median, and by about 0.3 e at most, in perchlorates, where our DFT code's match a calculation with all the electrons."}, "notes": ["A Bader charge is not an oxidation state: in a salt it's usually smaller, and in an alloy it also counts how the atoms share the space.", "Our own script averages the atoms' charges, and gives any maximum of the density on a bond between two like atoms of a non-metal or metalloid to those atoms.", "Electrons between the atoms, as in an electride, count as an atom's unless the density has a maximum there."], "caution": "The crystal's structure or ground state is in some doubt; see the notes after the results.", "structure": {"cell": {"a": 6.497, "b": 6.31, "c": 7.304, "alpha": 65.02, "beta": 83.92, "gamma": 63.36}, "sites": [["Ba", "2i", 0.2465, 0.3545, 0.2455], ["Ag", "2i", 0.118, -0.0466, 0.7046], ["Ag", "2i", 0.3837, 0.2411, 0.7754], ["Zn", "2i", 0.1969, 0.9787, 0.0367], ["Zn", "2i", 0.3046, 0.7001, 0.4838]], "relaxed_in": "r²SCAN", "starting_structure": "a calculated one from the Alexandria database"}, "values": {"mean_charges_e": {"Ba": 1.27, "Ag": -0.58, "Zn": -0.05}, "mean_basin_volumes_Å3": {"Ba": 29.3, "Ag": 27.0, "Zn": 18.7}}, "ground_state": {"method": "r²SCAN", "program": "our DFT code", "energy_above_hull_meV_per_atom": 71, "magnetic_order": "none"}, "notes_on_the_results": {"notes": ["The remaining notes are on the crystal's structure and ground state.", "The crystal's relaxation moved far from the starting structure.", "Another structure of this formula, one from Alexandria in space group I4/mmm, lies 24 meV per atom below the crystal."]}, "run_times": {"this_property": ["Our DFT code, r²SCAN single point with Bader charges (10 atoms, 384 k-points): 46 s on 16 vCPUs (Intel Xeon)."]}}